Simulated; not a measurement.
{"formula": "Ca2RuRhGe2", "space_group": "P-4m2", "property": "Mössbauer parameters", "of": {"nucleus": "99Ru"}, "method": {"name": "r²SCAN", "program": "dft", "known_error": "In our tests its isomer shifts missed 11 measured ones by 0.06 mm/s on average, of a range of 1.9."}, "notes": ["The parameters are for atoms at rest. Velocities are for the γ ray of 89.4 keV. The coupling is eQVzz, for the excited level's tabulated quadrupole moment Q of +231 mb (Stone, IAEA, INDC(NDS)-0833, 2021).", "The isomer shift is against Ru metal, from the density at the nucleus by a straight line that is fitted to the measured shifts of 11 sites. Four of those are complex ions, which we calculated in salts of our own choice. We haven't compared this nucleus's calculated couplings with measured ones."], "structure": {"cell": {"a": 4.261, "c": 6.729}, "sites": [["Ca", "2g", 0, 0.5, 0.3189], ["Ru", "1a", 0, 0, 0], ["Rh", "1b", 0.5, 0.5, 0], ["Ge", "2g", 0, 0.5, 0.8077]], "relaxed_in": "r²SCAN", "starting_structure": "a calculated one from the Open Quantum Materials Database"}, "values": {"sites": {"Ru": {"isomer_shift_mm_per_s": -0.44, "quadrupole_coupling_mm_per_s": 0.26, "Vzz_1e21_V_per_m2": 3.33, "asymmetry": 0, "Vzz_axis": "along c"}}}, "ground_state": {"method": "r²SCAN", "program": "dft", "energy_above_hull_meV_per_atom": 0, "magnetic_order": "none"}, "notes_on_the_results": {"notes": ["By Löwdin's projections, Ru's d orbitals hold 7.53 electrons, and dxy + dx²−y² − (dxz + dyz)/2 − dz² is −0.25, with z along the axis of Vzz. These counts move charge from anions to cations, so they compare only between sites with like neighbours, and to about 0.03 electron. A positive imbalance makes Vzz more positive, but uneven p orbitals, which aren't counted, often outweigh it."]}, "run_times": {"this_property": ["r²SCAN single point with electric field gradients (6 atoms, 3,136 k-points): 19 s on 16 vCPUs (AMD EPYC).", "r²SCAN single point with electric field gradients (6 atoms, 1,536 k-points): 37 s on 4 vCPUs (AMD EPYC).", "r²SCAN single point (6 atoms, 720 k-points): 24 s on 4 vCPUs (AMD EPYC).", "Together these used 9.1 vCPU-minutes."]}}